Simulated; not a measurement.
{"formula": "YCu6Al5", "space_group": "Fddd", "property": "electric field gradients and quadrupole couplings", "method": {"name": "r²SCAN", "program": "dft", "known_error": "In our tests on 74 crystals, 83 quadrupole couplings of various elements lay typically 10% from the measured ones, and within 25% four times in five, though small ones can be far off."}, "notes": ["The gradients are for atoms at rest. Vzz is the tensor's principal value of largest size. A coupling is the size of eQVzz/h, for the isotope's tabulated quadrupole moment Q (Stone, IAEA, INDC(NDS)-0833, 2021). A site's number counts its element's sites in the structure's order."], "caution": "Some of these results are doubtful; see the notes after them.", "values": {"sites": {"Y": {"Vzz_1e21_V_per_m2": 3.9, "asymmetry": 0.42}, "Cu1": {"Vzz_1e21_V_per_m2": 3.89, "asymmetry": 0.85, "Vzz_axis": "at 53° to its shortest bond (to Al)", "isotope": "63Cu", "quadrupole_coupling_size_MHz": 20.7, "highest_NQR_line_MHz": 11.5}, "Cu2": {"Vzz_1e21_V_per_m2": 1.39, "asymmetry": 0.68, "Vzz_axis": "at 87° to its shortest bond (to Cu)", "isotope": "63Cu", "quadrupole_coupling_size_MHz": 7.38, "highest_NQR_line_MHz": 3.96}, "Al1": {"Vzz_1e21_V_per_m2": 0.78, "asymmetry": 0.23, "isotope": "27Al", "quadrupole_coupling_size_MHz": 2.75, "highest_NQR_line_MHz": 0.816}, "Al2": {"Vzz_1e21_V_per_m2": -1.32, "asymmetry": 0.64, "isotope": "27Al", "quadrupole_coupling_size_MHz": 4.7, "highest_NQR_line_MHz": 1.32}}}, "structure": {"origin_choice": 2, "cell": {"a": 6.509, "b": 14.135, "c": 14.868}, "sites": [["Y", "8a", 0.125, 0.125, 0.125], ["Cu", "16d", 0.5, 0.5, 0.5], ["Cu", "32h", 0.0651, 0.0379, 0.3381], ["Al", "8b", 0.125, 0.125, 0.625], ["Al", "32h", 0.0765, 0.3303, 0.0382]], "relaxed_in": "r²SCAN", "starting_structure": "a guess, made by putting other elements into another crystal's structure, and relaxing or resizing it with learned potentials"}, "ground_state": {"method": "r²SCAN", "program": "dft", "energy_above_hull_meV_per_atom": 0, "magnetic_order": "none"}, "notes_on_the_results": {"notes": ["By Löwdin's projections, Cu1's d orbitals hold 9.72 electrons, and dxy + dx²−y² − (dxz + dyz)/2 − dz² is +0.02, with z along the axis of Vzz; Cu2's d orbitals hold 9.72 electrons, and dxy + dx²−y² − (dxz + dyz)/2 − dz² is 0.00, with z along the axis of Vzz. These counts move charge from anions to cations, so they compare only between sites with like neighbours, and to about 0.03 electron. A positive imbalance makes Vzz more positive, but uneven p orbitals, which aren't counted, often outweigh it.", "At Y, Al1 and Al2, a coarser mesh of k-points may change the gradient by up to a quarter, or by 0.04 × 10²¹ V/m² where it is small.", "Where the asymmetry is near 1, Vzz's sign and axis say little."]}, "run_times": {"this_property": ["r²SCAN single point with electric field gradients, 2 runs (24 atoms): 20 s (256 k-points) and 27 s (640 k-points) on 16 vCPUs (AMD EPYC).", "r²SCAN single point (24 atoms, 256 k-points): 33 s on 16 vCPUs (AMD EPYC).", "Together these used 21 vCPU-minutes."]}}